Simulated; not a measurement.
{"formula": "Ag2In2TeS3", "space_group": "C2", "property": "quasiparticle band gap", "method": {"name": "G₀W₀ from r²SCAN with the DFT code's correction for the incomplete basis, without phonons or spin–orbit coupling, but for the values that name the coupling", "program": "The DFT code, with the basis correction from", "known_error": "In our tests on 29 compounds of Ag, G₀W₀ from r²SCAN with the basis correction and the self-energy's diagonal alone missed 16 measured band gaps by 0.2 eV on average (by 7% in the median) and by 0.4 at worst, and was too wide in 4 and too narrow in 12. It lay from 0.27 eV below to 0.70 eV above the 13 measured optical gaps, which excitons can lower, and differed from them by 9% in the median. Spin–orbit coupling was included in those tests."}, "notes": ["For the gap with spin–orbit coupling, each band edge is moved as the coupling moves it in r²SCAN."], "values": {"band_gap_eV": 1.52, "gap_type": "direct", "valence_top_at": "Γ", "conduction_bottom_at": "Γ", "least_direct_gap_eV": 1.52, "numerical_error_eV": 0.26, "quasiparticle_weight_at_valence_top": 0.74, "quasiparticle_weight_at_conduction_bottom": 0.78, "gap_between_the_same_states_in_r²SCAN_eV": 0.76, "gap_between_the_same_states_with_bare_exchange_eV": 7.0, "band_gap_with_spin_orbit_eV": 1.5, "least_direct_gap_with_spin_orbit_eV": 1.5}, "structure": {"cell": {"a": 13.012, "b": 5.93, "c": 6.091, "beta": 116.75}, "sites": [["Ag", "4c", 0.1423, 0, 0.8636], ["In", "4c", 0.1276, 0.4635, 0.3885], ["Te", "2a", 0, 0.7439, 0], ["S", "2b", 0, 0.2295, 0.5], ["S", "4c", 0.2488, 0.2185, 0.2667]], "relaxed_in": "r²SCAN+rVV10", "starting_structure": "a calculated one, made by putting other elements into a structure from the Materials Project or the Crystallography Open Database and relaxing it with the learned potential PET-OMat"}, "ground_state": {"method": "r²SCAN+rVV10", "program": "dft", "energy_above_hull_meV_per_atom": 43, "band_gap_eV": 0.73, "band_gap_with_spin_orbit_eV": 0.7, "magnetic_order": "none"}, "notes_on_the_results": {"notes": ["G₀W₀ starts from r²SCAN without rVV10, whose gap on this structure is 0.76 eV.", "On 64 k-points, with the screening and the empty bands cut off at 100 eV, G₀W₀'s gap is an unconverged 1.16 eV between the final edge states. Extrapolating the mesh, from 27 and 64 points, changes that by +0.06 eV. The DFT code's own correction for the incomplete basis, taken from two further runs on that finer mesh, one without it and one with it and with the program's own choice of bands and screening cutoff, changes it by +0.29 eV. The numerical error is about ±0.26 eV, mostly from the basis. The basis's share of that error isn't measured for this crystal, but is taken as 40% of the correction, and at least 0.25 eV.", "The compact d levels of Ag converge very slowly with the basis in GW, so where they form a band edge, the gap rests on the DFT code's correction for that basis, and may be off by a few tenths of an eV.", "As is usual, this G₀W₀ takes only the self-energy's diagonal, and linearises the quasiparticle equation. The weights Z are from the runs without the basis correction.", "The DFT code gives the quasiparticle levels and their correction for the basis, and our own scripts extrapolate them in k-points and interpolate them onto a denser mesh of k-points."]}, "run_times": {"this_property": ["G₀W₀@r²SCAN quasiparticle energies with their ground state (8 atoms, 3×3×3 k-mesh, 526 bands, 100 eV screening cutoff): 42 s on 4 vCPUs (Intel Xeon).", "G₀W₀@r²SCAN quasiparticle energies with their ground state (8 atoms, 4×4×4 k-mesh, 526 bands, 100 eV screening cutoff): 27 s on 16 vCPUs (AMD EPYC).", "r²SCAN+rVV10 single point with band energies, 2 runs (8 atoms, 120 k-points): 9 s (bands at 2 k-points) and 18 s (bands at 27 k-points) on 4 vCPUs.", "G₀W₀@r²SCAN quasiparticle energies without the basis correction, with their ground state (8 atoms, 4×4×4 k-mesh, 526 bands, 100 eV screening cutoff): 6.4 min on 4 vCPUs (Intel Xeon).", "G₀W₀@r²SCAN quasiparticle energies with the basis correction, with their ground state (8 atoms, 4×4×4 k-mesh, 316 bands, 100 eV screening cutoff): 6.4 min on 4 vCPUs (Intel Xeon).", "r²SCAN single point, 2 runs (8 atoms): 10 s (48 k-points) and 23 s (200 k-points) on 4 vCPUs (AMD EPYC).", "r²SCAN single point with band energies (8 atoms, 120 k-points, bands at 194 k-points): 15 s on 16 vCPUs (AMD EPYC).", "r²SCAN single point with band energies (8 atoms, 120 k-points, bands at 5 k-points): 16 s on 4 vCPUs (AMD EPYC).", "r²SCAN+SOC single point with band energies (8 atoms, 75 k-points, with a search for the band edges over many further k-points): 12 s on 16 vCPUs (AMD EPYC).", "r²SCAN single point with band energies (8 atoms, 120 k-points, bands at 2 k-points): 16 s on 4 vCPUs (Intel Xeon 6975P-C).", "Together these used 75 vCPU-minutes."]}}